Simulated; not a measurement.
{"formula": "Rb8PaO6", "space_group": "R-3", "property": "optical response and colour of a metal", "method": {"name": "r²SCAN+rVV10", "program": "dft", "known_error": "In our tests on 21 metals, its reflectance near 633 nm missed the measured one by 4 percentage points in the median, but by 19 to 28 in copper, TiN and AuAl₂, and in an earlier test by 38 in VN."}, "notes": ["The spectrum is that of independent particles, without local fields or spin–orbit coupling. The free electrons' damping isn't calculated, but taken as 0.1 eV. The transitions between bands are smeared by 0.1 eV, and their lifetimes, which would smooth peaks and dips, are left out.", "A reflectance is a flat surface's at normal incidence, and the colour is that of its mirror reflection in daylight. They and ε are means over polarisations. The film is free-standing and has that mean ε, and the sunlight is AM1.5G. The sphere is far smaller than the wavelength, and a value for a range is a mean over photon energy. The dip is the lowest clear local minimum from 390 to 750 nm, and its place is only rough.", "The lowest plasmon is taken as the first energy at which ε₁ rises through zero with an ε₂ under 2, or under 5 if that zero is sharp. The strongest peak of energy loss can lie far higher.", "The remaining notes are on the crystal's structure and ground state.", "Few compounds of Pa have been made, so a missing competing phase is likelier than usual."], "caution": "The crystal's structure or ground state is in some doubt; see the notes after the results.", "structure": {"cell": {"a": 6.849, "c": 33.173}, "sites": [["Rb", "6c", 0, 0, 0.3333], ["Rb", "18f", 0, 0.3582, 0.0839], ["Pa", "3a", 0, 0, 0], ["O", "18f", 0, 0.7387, 0.04]], "relaxed_in": "r²SCAN+rVV10", "starting_structure": "a calculated one from the Alexandria database"}, "values": {"unscreened_plasma_energy_of_free_electrons_eV": 1.39, "least_unscreened_plasma_energy_over_polarisations_eV": 0.05, "polarisation_of_plasmon_and_onset": "across c", "lowest_plasmon_eV": 0.98, "interband_onset_eV": 4.67, "width_of_clear_window_above_plasmon_eV": 3.69, "reflectance_percent": {"450 nm": 14, "550 nm": 11, "633 nm": 8, "650 nm": 8}, "permittivity_at_633_nm": {"ε1": 3.2, "ε2": 0.45}, "dip_in_reflectance": {"wavelength_nm": 420, "reflectance_percent": 4}, "interband_ε2": {"0.5 eV": 0.0, "0.75 eV": 0.0, "1 eV": 0.04, "1.25 eV": 0.18, "1.5 eV": 0.19, "2 eV": 0.47, "3 eV": 0.38, "5 eV": 2.0}, "colour_CIELAB": {"L*": 39, "a*": -10, "b*": -4, "C*": 11}, "sunlight_absorbed_by_an_opaque_piece_percent": 87, "daylight_through_a_10_nm_film_percent": 86, "width_of_hyperbolic_range_eV": 0.62, "absorption_of_a_small_sphere_in_water_um2_per_um3": {"400 to 700 nm": 6.5, "700 to 1350 nm": 1.5}, "mean_interband_ε2_from_800_to_2500_nm": 0.09}, "ground_state": {"method": "r²SCAN+rVV10", "program": "dft", "energy_above_hull_meV_per_atom": 0, "magnetic_order": "none"}, "notes_on_the_results": {"notes": ["The free electrons' plasma energy is 1.39 eV (1.7 across c and 0.0 along c). The plasmon is given for light polarised across c, where the crystal conducts best. With the transitions between bands, the lowest plasmon lies at 0.98 eV, where that polarisation's ε₁ rises through zero and ε₂, with the free electrons' part, is 0.33. By axis, the lowest plasmons are: 0.98 eV across c and 2.80 eV along c.", "Up to 8 eV, the mean ε₂ of the transitions between bands has local peaks of 2.6 at 2.5 eV, 2.0 at 5.0 eV, 1.6 at 5.6 eV and 2.4 at 6.8 eV. For light polarised across c, the ε₂ of the transitions between bands first reaches 1 at 4.67 eV. It stays under 1 from the plasmon up to 4.67 eV, which is a clear window of 3.69 eV.", "At 633 nm, by axis, ε is 2.2 + 0.37i across c and 5.1 + 0.60i along c. Depending on the polarisation, it reflects 4% across c and 15% along c, a contrast of 11 points.", "Between 0.5 and 5 eV, a small sphere of it in water absorbs with its most prominent peak at 0.67 eV, where its cross-section for each volume is 50 μm² per μm³ and ε is −3.4 + 0.94i for the polarisation that absorbs most. The sphere's plasmon needs ε₁ near −3.5 and a small ε₂.", "From 0.3 eV, the lowest energy that is looked at, to 0.92 eV the crystal is hyperbolic: ε₁ is negative for one polarisation and positive for another, and in both larger in size than ε₂. The loss matters least at 0.57 eV, where ε is −5.7 + 1.5i across c and 3.6 + 0.00i along c. Its upper end is set by the negative ε₁, and just beyond it ε is −0.34 + 0.37i across c.", "Correlation, which makes the electrons of a narrow f band heavier, is left out, so the real plasma energies are probably lower. Local fields would change ε most for light polarised perpendicular to its layers. r²SCAN+rVV10 misplaces the f levels of Pa, so the transitions from or to them are unreliable.", "The remaining notes are on the crystal's structure and ground state.", "r²SCAN puts the filled 5f levels of protactinium too high and the empty ones too low, which can close a gap. Such salts are usually insulators, so the real crystal may well have a gap."]}, "run_times": {"this_property": ["r²SCAN+rVV10 single point with independent-particle optics (15 atoms, 196 k-points, 194 bands, k·p interpolation between the k-points): 46 s on 16 vCPUs (Intel Xeon)."]}}